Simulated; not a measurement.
{"formula": "Zr2Ni6Si", "space_group": "C2/m", "property": "electric field gradients and quadrupole couplings", "method": {"name": "r²SCAN", "program": "our DFT code", "known_error": "In our tests on 74 crystals, 83 quadrupole couplings of various elements lay typically 10% from the measured ones, and within 25% four times in five, though small ones can be far off."}, "notes": ["The gradients are for atoms at rest. Vzz is the tensor's principal value of largest size. A coupling is the size of eQVzz/h, for the isotope's tabulated quadrupole moment Q (Stone, IAEA, INDC(NDS)-0833, 2021). A site's number counts its element's sites in the structure's order."], "caution": "Some of these results are doubtful; see the notes after them.", "structure": {"cell": {"a": 4.77, "b": 7.962, "c": 6.243, "beta": 104.77}, "sites": [["Zr", "4i", 0.3995, 0, 0.7256], ["Ni", "4e", 0.25, 0.25, 0], ["Ni", "8j", 0.1158, 0.1658, 0.3451], ["Si", "2a", 0, 0, 0]], "relaxed_in": "r²SCAN", "starting_structure": "a calculated one, made by putting other elements into a structure from the Materials Project or the Crystallography Open Database and relaxing it with the learned potential PET-OMat"}, "values": {"sites": {"Zr": {"Vzz_1e21_V_per_m2": 4.74, "asymmetry": 0.57, "isotope": "91Zr", "quadrupole_coupling_size_MHz": 20.2, "highest_NQR_line_MHz": 5.74}, "Ni1": {"Vzz_1e21_V_per_m2": -2.11, "asymmetry": 0.87, "Vzz_axis": "towards a neighbouring Ni", "isotope": "61Ni", "quadrupole_coupling_size_MHz": 8.27, "highest_NQR_line_MHz": 4.63}, "Ni2": {"Vzz_1e21_V_per_m2": 1.4, "asymmetry": 0.83, "Vzz_axis": "towards a neighbouring Ni", "isotope": "61Ni", "quadrupole_coupling_size_MHz": 5.47, "highest_NQR_line_MHz": 3.03}, "Si": {"Vzz_1e21_V_per_m2": 1.56, "asymmetry": 0.79}}}, "ground_state": {"method": "r²SCAN", "program": "our DFT code", "energy_above_hull_meV_per_atom": 19, "magnetic_order": "none"}, "notes_on_the_results": {"notes": ["By Löwdin's projections, Ni1's d orbitals hold 8.85 electrons, and dxy + dx²−y² − (dxz + dyz)/2 − dz² is −0.05, with z along the axis of Vzz; Ni2's d orbitals hold 8.85 electrons, and dxy + dx²−y² − (dxz + dyz)/2 − dz² is +0.08, with z along the axis of Vzz. These counts move charge from anions to cations, so they compare only between sites with like neighbours, and to about 0.03 electron. A positive imbalance makes Vzz more positive, but uneven p orbitals, which aren't counted, often outweigh it.", "The gradient at Ni1 and Ni2 is less sure than the known error says. In our repeats of gradients over 0.3 × 10²¹ V/m² that passed our other checks, our DFT code's and VASP's sizes differed by over a quarter at 17 of 48 sites of Ni and 12 of 44 of Ir, against 4% of all others.", "At Zr and Si, a coarser mesh of k-points may change the gradient by up to a quarter, or by 0.04 × 10²¹ V/m² where it is small.", "Where the asymmetry is near 1, Vzz's sign and axis say little."]}, "run_times": {"this_property": ["Our DFT code, r²SCAN single point with electric field gradients, 2 runs (9 atoms): 30 s (1,690 k-points) and 61 s (3,888 k-points) on 16 vCPUs (AMD EPYC).", "Our DFT code, r²SCAN single point (9 atoms, 768 k-points): 22 s on 16 vCPUs (AMD EPYC).", "Together these used 30 vCPU-minutes."]}}